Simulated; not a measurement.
{"formula": "Mg3HgSe4", "space_group": "Pmn2_1", "property": "large polarons", "method": {"name": "r²SCAN+rVV10, by Fröhlich's model and Feynman's solution of it, from the band masses, the Born charges and the vibrations at Γ, with the response to a field in r²SCAN", "program": "dft", "known_error": "In our tests on six simple semiconductors and halides, the electrons' coupling lay within 20% of the value that follows from measurements in five (listed by Devreese, arXiv:cond-mat/0004497) and was half of it in CuCl (whose measured phonon we took from memory), and holes, edges of d or f bands and compounds of Pb, Bi or Po weren't tested."}, "notes": ["Spin–orbit coupling is left out. Where an edge is made of the levels of Hg or Se, other than s levels, it can change that carrier's mass severalfold, and the other values change with the mass.", "Masses are in electron masses, at the polar phonons' energy from each band edge, and α is the Fröhlich coupling. The model leaves out short-range forces, which can trap a carrier whatever its α.", "The remaining notes are on the crystal's structure and ground state.", "The gap in r²SCAN+rVV10 is typically 20 to 30% too narrow, by our tests."], "values": {"electron_frohlich_coupling": 0.881, "electron_polaron_binding_meV": 23, "electron_polaron_mass_m_e": 0.24, "hole_frohlich_coupling": 2.12, "hole_polaron_binding_meV": 57, "hole_polaron_mass_m_e": 2.0, "mean_longitudinal_polar_phonon_meV": 26}, "structure": {"cell": {"a": 8.466, "b": 7.33, "c": 6.896}, "sites": [["Mg", "2a", 0, 0.1674, 0], ["Mg", "4b", 0.2496, 0.3337, 0.4996], ["Hg", "2a", 0, 0.833, 0.5028], ["Se", "2a", 0, 0.1767, 0.372], ["Se", "2a", 0, 0.8342, 0.8905], ["Se", "4b", 0.2425, 0.3378, 0.8718]], "relaxed_in": "r²SCAN+rVV10", "starting_structure": "a calculated one from the Alexandria database"}, "ground_state": {"method": "r²SCAN+rVV10", "program": "dft", "energy_above_hull_meV_per_atom": 30, "magnetic_order": "none"}, "notes_on_the_results": {"notes": ["ε∞ is 5.17 and ε₀ is 8.83, and 1/ε∞ − 1/ε₀, as a mean over directions, is 0.0802. The longitudinal polar modes that screen most lie between 7 and 41 meV. One mean stands for them only roughly.", "Electrons, at Γ: the conductivity mass is 0.21, and α uses ⟨√m⟩² = 0.21. Summed over the polar modes, α is 0.88, and with a mean phonon of 26 meV the length √(ħ/2mω) is 26.6 Å. The polaron is bound by 23.3 meV, and its mass is 0.24.", "Holes, at Γ: the conductivity mass is 1.2, and α uses ⟨√m⟩² = 1.2, over 2 bands. Summed over the polar modes, α is 2.12, and with a mean phonon of 26 meV the length √(ħ/2mω) is 11.0 Å. The polaron is bound by 57.2 meV, and its mass is 2.0. With the band's anisotropy, the coupling adds to the polaron's mass, to first order, as α = 2.71 would in a round band. The bands' mixing, which is left out, would make the polaron heavier. By direction and band, the masses run from about 0.25 to 2.9 or more, so one mass stands for them only roughly. The band is no ellipsoid, and by a rough estimate its warping could change the polaron's mass by a tenth to a fifth.", "Each band within 0.12 eV of an edge is calculated out to 0.4 Å⁻¹ from it, and interpolated smoothly between the calculated directions. The conductivity mass is from the carriers' mean squared speed in those bands, by Boltzmann's weights. Their kT is set to two fifths of the phonons' energy, so that a parabolic band's current would be carried at that energy.", "For the coupling and the range of masses, a band is taken as a parabola in each direction, which understates α and the polaron's mass where it flattens further out. Where it doesn't reach the phonons' energy, the parabola is fitted where it comes nearest to that, and is rough. In the coupling, a split-off band counts by its Boltzmann factor at 300 K, or is left out if it's over 0.04 eV away and flat in some direction. A polaron's mass is the conductivity mass times the factor that Feynman's whole solution gives for the ellipsoid that best fits its band."]}, "run_times": {"this_property": ["r²SCAN+rVV10 finite-difference Γ-point phonons with their ground state (16 atoms, 36 k-points): 2.5 min on 16 vCPUs (AMD EPYC).", "r²SCAN DFPT permittivity and Born charges with their ground state (16 atoms, 36 k-points, further k-points of its own for the field's response): 64 s on 16 vCPUs (AMD EPYC).", "r²SCAN+rVV10 single point with band energies (16 atoms, 24 k-points, bands at 56 k-points): 20 s on 16 vCPUs (AMD EPYC).", "Together these used 63 vCPU-minutes."]}}